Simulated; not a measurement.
{"formula": "Ti3Ta3Pt2", "space_group": "Pmm2", "property": "magnetic moments under pressure", "method": {"name": "r²SCAN, from cells of slightly less and more volume with the shape and atoms relaxed, at 0 K", "program": "dft", "known_error": "In our tests of r²SCAN on three strongly magnetic metals, the net moment's fall with pressure was within 12% of the measured one in two of them, but three times too small in YFe₂, and in 29 crystals whose d ln m/d ln V was 1 or more, another meta-GGA found no magnetic order in half, and typically differed by a factor of two in the rest."}, "notes": ["The values leave out spin–orbit coupling."], "caution": "The crystal's structure or ground state is in some doubt; see the notes after the results.", "values": {"log_moment_slope_with_log_volume": 6.56, "hydrostatic_bulk_modulus_GPa": 206}, "structure": {"cell": {"a": 5.064, "b": 5.136, "c": 5.079}, "sites": [["Ti", "1a", 0, 0, 0], ["Ti", "2f", 0.2497, 0.5, 0.247], ["Ta", "1a", 0, 0, 0.5021], ["Ta", "2h", 0.5, 0.2495, 0.7519], ["Pt", "1b", 0, 0.5, 0.7485], ["Pt", "1c", 0.5, 0, 0.2485]], "relaxed_in": "r²SCAN", "starting_structure": "a calculated one from the Open Quantum Materials Database"}, "ground_state": {"method": "r²SCAN", "program": "dft", "energy_above_hull_meV_per_atom": 0, "magnetic_order": "antiferromagnetic", "kind_of_order_is_decided_in_this_method": false}, "notes_on_the_results": {"notes": ["With 2% less and more volume (steps of 0.02 in ln V), and the shape and atoms relaxed, in the same magnetic order, the pressure changes by +4.30 and −3.95 GPa, which is a bulk modulus of 206 GPa. Each 1% of volume changes a by 0.35%, b by 0.31% and c by 0.33%.", "The integral of the spin density's size, which is 0.07 μB per atom, changes by −13.79% when squeezed and by +12.46% when stretched, so d ln m/d ln V is 6.56.", "The remaining notes are on the crystal's structure and ground state.", "The magnetic order is undecided, since the lowest states are too close to rank with confidence. Only some starts reach its moments, and DFT often gives such a metal moments that the real one lacks, so this one's may not be real."]}, "run_times": {"this_property": ["r²SCAN relaxation in a fixed cell, 6 runs (16 atoms, 350 k-points, spin-polarised): from 51 s (1 step) to 4.1 min (4 steps) on 16 vCPUs (Intel Xeon), summing to 15 min."]}}